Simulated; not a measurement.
{"formula": "Mn22NiC6", "space_group": "Fm-3m", "property": "relaxed structure and formation energy", "method": {"name": "r²SCAN", "program": "dft", "known_error": "On magnetic metals in our tests, it missed measured formation enthalpies by 0.08 eV per atom and volumes by 2% on average. Its competing phases and elements may have used any of our builds. Put on one zero, their energies agreed within 0.13 meV per atom in nine of ten, but about one magnetic run in fifty ended in another state."}, "notes": ["A learned potential took the relaxation's first steps, and DFT finished it. No distortion of lower symmetry was looked for, except any that an order of spins or orbitals brings, so the crystal may be unstable against one.", "The hull is built from a list of measured and predicted phases of these elements, in the same method. Most of those were relaxed by a learned potential and then loosely by DFT, which in a few left the potential's cell as it was.", "In our tests the cohesive energies of 22 transition metals missed by 0.4 eV per atom on average, and a compound carries its elements' errors in proportion.", "The states at the Fermi level are averaged over about 0.1 eV.", "A label such as Mn1 counts that element's sites, in the structure's order.", "Our list of phases has no other structure of this formula, so none was compared.", "A non-collinear magnetic order, of which none was calculated, may be lower.", "r²SCAN can give a metal moments that are too large, or that the real one lacks, and can choose the wrong order.", "r²SCAN's large moments on Mn made several metals' volumes over 5% too large in our tests."], "caution": "Some of these results are doubtful; see the notes after them.", "values": {"formation_energy_eV_per_atom": -0.015, "energy_above_hull_meV_per_atom": 76, "cohesive_energy_eV_per_atom": 4.2, "band_gap_eV": 0.0, "states_at_fermi_level_per_eV_per_atom": 0.52, "unenhanced_sommerfeld_coefficient_mJ_per_K2_per_mol_of_atoms": 1.22, "density_g_per_cm3": 7.27, "volume_Å3_per_atom": 10.54, "magnetic_order": "antiferromagnetic", "kind_of_order_is_decided_in_this_method": true, "net_moment_μB_per_formula_unit": 0.0, "dimensions_of_bonding": 3, "is_polar": false, "nearest_neighbours_Å": {"Mn–C": 2.07, "Mn–Mn": 2.46, "Mn–Ni": 2.54}, "neighbours": {"Mn1": "16 Mn (4 at 2.46 and 12 at 2.95 Å)", "Mn2": "3 C at 2.07 Å and 10 Mn (1 at 2.46, 3 at 2.50 and 6 at 2.67 Å)", "Mn3": "2 C at 2.18 Å (159° apart), 11 Mn at 2.48 to 2.95 Å and 1 Ni at 2.54 Å", "Ni": "12 Mn at 2.54 Å [cuboctahedron]", "C": "8 Mn (4 at 2.07 and 4 at 2.18 Å) [CMn₈ square antiprism]"}, "lowest_mixture_of_other_formulas": [{"formula": "Mn4C", "space_group": "Pm-3m", "share_of_atoms": 0.776, "formation_energy_eV_per_atom": -0.076, "structure_is_from": "our own calculations"}, {"formula": "Mn2C", "space_group": "Pnnm", "share_of_atoms": 0.155, "formation_energy_eV_per_atom": -0.077, "structure_is_by_analogy": true}, {"formula": "MnNi", "space_group": "Pm-3m", "share_of_atoms": 0.069, "formation_energy_eV_per_atom": -0.292, "structure_is_from": "the Materials Project"}], "energy_above_that_mixture_meV_per_atom": 76}, "structure": {"cell": {"a": 10.694}, "sites": [["Mn", "8c", 0.25, 0.25, 0.25], ["Mn", "32f", 0.383, 0.383, 0.383], ["Mn", "48h", 0, 0.1682, 0.1682], ["Ni", "4a", 0, 0, 0], ["C", "24e", 0.2829, 0, 0]], "relaxed_in": "r²SCAN", "before_relaxation": {"source": "a calculated one from the Alexandria database", "space_group": "Fm-3m", "cell": {"a": 10.395}, "sites": [["Mn", "8c", 0.25, 0.25, 0.25], ["Mn", "32f", 0.3821, 0.3821, 0.3821], ["Mn", "48h", 0, 0.1685, 0.1685], ["Ni", "4a", 0, 0, 0], ["C", "24e", 0.2761, 0, 0]]}}, "notes_on_the_results": {"notes": ["Through its 3 C, Mn2 shares edges with 3 Mn, and corners with 15 Mn (Mn–C–Mn 78 to 142°). Through its 2 C, Mn3 shares corners with 14 Mn (Mn–C–Mn 71 to 142°). That count leaves out Ni.", "The formation energy is relative to antiferromagnetic δ-Mn (lower in r²SCAN than its usual form), ferromagnetic fcc Ni and graphite.", "In its magnetic order, a distortion strains the crystal by up to 1.0% and shifts atoms by up to 0.08 Å, which is averaged out in the structure that is given."]}, "run_times": {"relaxation_and_ground_state": ["The learned potential PET-OMat, first guess at the structure, which DFT may not use (29 atoms): 14 s on 4 vCPUs (AMD EPYC).", "r²SCAN single point, with its SCF unconverged (29 atoms, 4×4×4 k-mesh, spin-polarised): 6.8 min on 4 vCPUs (Intel Xeon).", "r²SCAN single point, with its SCF unconverged, 7 runs (29 atoms, 6×6×6 k-mesh, spin-polarised, light settings): 7.9 to 42 min each on 16 vCPUs, summing to 3.0 h.", "r²SCAN single point (29 atoms, 4×4×4 k-mesh, spin-polarised): 2.8 min on 16 vCPUs (Intel Xeon).", "r²SCAN single point, 7 runs (29 atoms, 6×6×6 k-mesh, spin-polarised, light settings): 17 to 47 min each on 32 vCPUs, summing to 3.4 h.", "r²SCAN relaxation, 10 runs (spin-polarised): from 24 s to 11 min (both of those: 29 atoms, 5×5×5 k-mesh, 6 steps) on 16 vCPUs, summing to 56 min.", "r²SCAN single point, 94 runs (spin-polarised): from 10 s (29 atoms, 5×5×5 k-mesh, light settings) to 16 min (29 atoms, 6×6×6 k-mesh, light settings) on 16 vCPUs, summing to 4.8 h.", "r²SCAN single point with band energies, 2 runs (29 atoms, 7×7×7 k-mesh, spin-polarised): 6.3 min (bands at 210 k-points) and 6.3 min (bands at 211 k-points) on 16 vCPUs (Intel Xeon).", "Together these used 254 vCPU-hours."]}}